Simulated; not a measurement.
{"series": "Permittivity and gap: rutile TiO₂ with n times 1 Ga for Ti and 1 P for Ti, in the lowest arrangement found, stress-free", "what_changes": "the share", "about": "These values are gathered from the members' own records, and the series may have further members that aren't given here. A pair of members is compared in the methods that have both. The methods disagree on it if two put it in opposite orders, each by more than any stated margin, and it's otherwise too close to tell if one is within that margin. Signs are counted likewise. A percentage is null where the mean size is within the margin. Agreement between methods doesn't show that they're right.", "quantities": [{"quantity": "1000 over the mean static permittivity", "methods_and_checks": [{"for": ["n = 0"], "about": "DFT in VASP at 0 K, in small ordered cells, from structures that the learned potential PET-MAD proposed. Each functional has its own relaxations. A ferroelectric cell's permittivity is that of one frozen domain. So a dopant or strain that makes it more polar can lower it here, and yet raise it at room temperature, by bringing the Curie point nearer. No such permittivity has a check against measurements. Of the checks against measurements that bear on such cells, r²SCAN+rVV10 passed 1 and missed 2, as the members' records say. Undoped rutile TiO₂ is much too soft here. Its permittivity in r²SCAN+rVV10 is about 270 along a and 440 along c, against a measured 90 and 167 at room temperature, and 115 and 251 at 4 K (Samara and Peercy). So it probably turns polar too readily with strain or dopants. In PBEsol even the stress-free crystal distorts, by its vibration at (½, ½, ¼), which the real one doesn't."}, {"for": ["n = 1 in 16 formula units, Ti₁₄GaPO₃₂", "n = 1 in 8 formula units, Ti₆GaPO₁₆"], "about": "DFT in VASP at 0 K, in small ordered cells, from structures that the learned potential PET-MAD proposed. Each functional has its own relaxations. A ferroelectric cell's permittivity is that of one frozen domain. So a dopant or strain that makes it more polar can lower it here, and yet raise it at room temperature, by bringing the Curie point nearer. No such permittivity has a check against measurements. Of the checks against measurements that bear on such cells, r²SCAN+rVV10 passed 1 and missed 3, as the members' records say. It missed the check of changes with doping and alloying. A doped cell is one arrangement in one shape of cell, either of which can decide the sign of a change. Undoped rutile TiO₂ is much too soft here. Its permittivity in r²SCAN+rVV10 is about 270 along a and 440 along c, against a measured 90 and 167 at room temperature, and 115 and 251 at 4 K (Samara and Peercy). So it probably turns polar too readily with strain or dopants. In PBEsol even the stress-free crystal distorts, by its vibration at (½, ½, ¼), which the real one doesn't."}], "members": [{"member": "n = 0", "note": "Its own record lists a doubt.", "r²SCAN+rVV10": 3.1, "PBEsol": 2.1, "LDA": 4.1}, {"member": "n = 1 in 16 formula units, Ti₁₄GaPO₃₂", "note": "By formal charges, its ions' shifts give a polarisation in µC/cm² of 14.6 in r²SCAN+rVV10, 13.4 in PBEsol and 15.6 in the LDA. Its own record lists a doubt.", "r²SCAN+rVV10": 6.9, "PBEsol": 6.9, "LDA": 8.1}, {"member": "n = 1 in 8 formula units, Ti₆GaPO₁₆", "note": "By formal charges, its ions' shifts give a polarisation in µC/cm² of 16.4 in r²SCAN+rVV10, 16 in PBEsol and 14.9 in the LDA. Its own record lists a doubt.", "r²SCAN+rVV10": 10.9, "PBEsol": 12.0, "LDA": 13.0}], "agreement": {"margin": 0.4, "all methods": {"on_each_member's_sign": {"agree": 3, "disagree": 0}, "on_each_pair's_order": {"agree": 3, "disagree": 0}}, "PBEsol against r²SCAN+rVV10": {"on_each_member's_sign": {"agree": 3, "disagree": 0}, "on_each_pair's_order": {"agree": 3, "disagree": 0}, "mean_difference": 0.0333, "mean_absolute_difference_as_percent_of_the_mean_size": 10.0, "mean_absolute_difference_in_changes_between_members_as_percent_of_their_mean_size": 26.9}, "LDA against r²SCAN+rVV10": {"on_each_member's_sign": {"agree": 3, "disagree": 0}, "on_each_pair's_order": {"agree": 3, "disagree": 0}, "mean_difference": 1.43, "mean_absolute_difference_as_percent_of_the_mean_size": 20.6, "mean_absolute_difference_in_changes_between_members_as_percent_of_their_mean_size": 14.1}}}, {"quantity": "the permittivity between fields of ±1 MV/cm along the most polarisable axis", "methods_and_checks": [{"for": ["n = 0"], "about": "DFT in VASP at 0 K, in small ordered cells, from structures that the learned potential PET-MAD proposed. Each functional has its own relaxations. Of the checks against measurements that bear on such cells, r²SCAN+rVV10 passed none and missed 1, as the members' records say."}, {"for": ["n = 1 in 16 formula units, Ti₁₄GaPO₃₂", "n = 1 in 8 formula units, Ti₆GaPO₁₆"], "about": "DFT in VASP at 0 K, in small ordered cells, from structures that the learned potential PET-MAD proposed. Each functional has its own relaxations. Of the checks against measurements that bear on such cells, r²SCAN+rVV10 passed none and missed 1, as the members' records say. A doped cell is one arrangement in one shape of cell, either of which can decide the sign of a change."}], "members": [{"member": "n = 0", "note": "Its own record lists a doubt.", "r²SCAN+rVV10": 304.0, "PBEsol": 415.0, "LDA": 272.0}, {"member": "n = 1 in 16 formula units, Ti₁₄GaPO₃₂", "note": "The field switches it in PBEsol. Its own record lists a doubt.", "r²SCAN+rVV10": 149.0, "PBEsol": 191.0, "LDA": 135.0}, {"member": "n = 1 in 8 formula units, Ti₆GaPO₁₆", "note": "The field switches it in PBEsol. Its own record lists a doubt.", "r²SCAN+rVV10": 85.5, "PBEsol": 102.0, "LDA": 82.4}], "agreement": {"margin": 8.2, "all methods": {"on_each_member's_sign": {"agree": 3, "disagree": 0}, "on_each_pair's_order": {"agree": 3, "disagree": 0}}, "PBEsol against r²SCAN+rVV10": {"on_each_member's_sign": {"agree": 3, "disagree": 0}, "on_each_pair's_order": {"agree": 3, "disagree": 0}, "mean_difference": 56.5, "mean_absolute_difference_as_percent_of_the_mean_size": 31.5, "mean_absolute_difference_in_changes_between_members_as_percent_of_their_mean_size": 43.2}, "LDA against r²SCAN+rVV10": {"on_each_member's_sign": {"agree": 3, "disagree": 0}, "on_each_pair's_order": {"agree": 3, "disagree": 0}, "mean_difference": -16.4, "mean_absolute_difference_as_percent_of_the_mean_size": 9.1, "mean_absolute_difference_in_changes_between_members_as_percent_of_their_mean_size": 13.2}}}, {"quantity": "the gap, in eV", "methods_and_checks": [{"for": ["n = 0"], "about": "DFT in VASP at 0 K, in small ordered cells, from structures that the learned potential PET-MAD proposed. Each functional has its own relaxations, but for the hybrids and any G₀W₀, which are on the r²SCAN+rVV10 structures. Of the checks against measurements that bear on such cells, HSE06 passed 1 and missed none, as the members' records say."}, {"for": ["n = 1 in 16 formula units, Ti₁₄GaPO₃₂", "n = 1 in 8 formula units, Ti₆GaPO₁₆"], "about": "DFT in VASP at 0 K, in small ordered cells, from structures that the learned potential PET-MAD proposed. Each functional has its own relaxations, but for the hybrids and any G₀W₀, which are on the r²SCAN+rVV10 structures. Of the checks against measurements that bear on such cells, HSE06 passed 1 and missed none, as the members' records say. A doped cell is one arrangement in one shape of cell, either of which can decide the sign of a change."}], "members": [{"member": "n = 0", "note": "Its own record lists a doubt.", "r²SCAN+rVV10": 2.21, "PBEsol": 1.87, "LDA": 1.84, "HSE06": 3.4, "dielectric-dependent hybrid": 3.0, "G₀W₀": 3.56}, {"member": "n = 1 in 16 formula units, Ti₁₄GaPO₃₂", "note": "Its own record lists a doubt.", "r²SCAN+rVV10": 2.37, "PBEsol": 2.04, "LDA": 1.96, "HSE06": 3.56, "dielectric-dependent hybrid": 3.33}, {"member": "n = 1 in 8 formula units, Ti₆GaPO₁₆", "note": "Its own record lists a doubt.", "r²SCAN+rVV10": 2.42, "PBEsol": 2.07, "LDA": 2.02, "HSE06": 3.65, "dielectric-dependent hybrid": 3.46}], "agreement": {"margin": 0.02, "all methods": {"on_each_member's_sign": {"agree": 3, "disagree": 0}, "on_each_pair's_order": {"agree": 3, "disagree": 0}}, "PBEsol against r²SCAN+rVV10": {"on_each_member's_sign": {"agree": 3, "disagree": 0}, "on_each_pair's_order": {"agree": 3, "disagree": 0}, "mean_difference": -0.34, "mean_absolute_difference_as_percent_of_the_mean_size": 14.6, "mean_absolute_difference_in_changes_between_members_as_percent_of_their_mean_size": 9.5}, "LDA against r²SCAN+rVV10": {"on_each_member's_sign": {"agree": 3, "disagree": 0}, "on_each_pair's_order": {"agree": 3, "disagree": 0}, "mean_difference": -0.393, "mean_absolute_difference_as_percent_of_the_mean_size": 16.9, "mean_absolute_difference_in_changes_between_members_as_percent_of_their_mean_size": 19.0}, "HSE06 against r²SCAN+rVV10": {"on_each_member's_sign": {"agree": 3, "disagree": 0}, "on_each_pair's_order": {"agree": 3, "disagree": 0}, "mean_difference": 1.2, "mean_absolute_difference_as_percent_of_the_mean_size": 51.6, "mean_absolute_difference_in_changes_between_members_as_percent_of_their_mean_size": 19.0}, "dielectric-dependent hybrid against r²SCAN+rVV10": {"on_each_member's_sign": {"agree": 3, "disagree": 0}, "on_each_pair's_order": {"agree": 3, "disagree": 0}, "mean_difference": 0.93, "mean_absolute_difference_as_percent_of_the_mean_size": 39.9, "mean_absolute_difference_in_changes_between_members_as_percent_of_their_mean_size": 119.0}}}]}